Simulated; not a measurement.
{"formula": "CaWON2", "space_group": "Pmc2_1", "property": "infrared spectrum", "method": {"name": "r²SCAN, from the harmonic vibrations at Γ and the Born charges", "program": "dft", "known_error": "In our tests of r²SCAN on 200 measured infrared and Raman lines of 41 crystals, half of the frequencies were within 1.6% and nine in ten within 7%, soft ones worst, but no intensity was compared with a measurement."}, "notes": ["By symmetry, the optical modes are 5A2, seen in Raman spectra alone; and 9A1 + 4B1 + 9B2, seen in both Raman and infrared spectra.", "Only a few kinds of bond are examined in naming a mode's motion, so it may also stretch others.", "The lines are at their harmonic, transverse frequencies, and a negative one is imaginary. Stability away from Γ wasn't calculated. Intensities are areas, averaged over directions and for a mole of the formula as it's written. A relative one has the largest as 100, and is null where symmetry forbids the line. Brackets give the direction of the field that is absorbed. Only the main shares of the kinetic energy are given.", "The values leave out spin–orbit coupling.", "The remaining notes are on the crystal's structure and ground state.", "The gap in r²SCAN is typically 20 to 30% too narrow, by our tests."], "caution": "Some of these results are doubtful; see the notes after them.", "structure": {"cell": {"a": 3.626, "b": 6.101, "c": 5.801}, "sites": [["Ca", "2a", 0, 0.1614, 0], ["W", "2b", 0.5, 0.3154, 0.4797], ["O", "2b", 0.5, 0.1027, 0.7203], ["N", "2a", 0, 0.2299, 0.4074], ["N", "2b", 0.5, 0.431, 0.1347]], "relaxed_in": "r²SCAN", "starting_structure": "a calculated one from the Open Quantum Materials Database"}, "values": {"infrared_active_lines": 22, "strongest_line_cm-1": null, "as_calculated_for_the_unstable_structure": {"strongest_line_cm-1": 683, "its_intensity_km_per_mol": 3114, "total_intensity_km_per_mol": 10762, "highest_polar_longitudinal_frequency_cm-1": 1036, "lines": [{"frequency_cm-1": -53, "symmetry": "A2", "relative_intensity": null, "raman_active": true, "kinetic_energy": "W 72%"}, {"frequency_cm-1": 98, "symmetry": "A1 (∥ c)", "relative_intensity": 0, "raman_active": true, "kinetic_energy": "W 54%, Ca 36%"}, {"frequency_cm-1": 121, "symmetry": "B2 (∥ b)", "relative_intensity": 4, "raman_active": true, "kinetic_energy": "W 47%, Ca 32%"}, {"frequency_cm-1": 131, "symmetry": "A2", "relative_intensity": null, "raman_active": true, "kinetic_energy": "Ca 66%, W 22%"}, {"frequency_cm-1": 145, "symmetry": "B1 (∥ a)", "relative_intensity": 16, "raman_active": true, "kinetic_energy": "Ca 56%, W 27%"}, {"frequency_cm-1": 169, "symmetry": "A1 (∥ c)", "relative_intensity": 0, "raman_active": true, "kinetic_energy": "Ca 36%, O 33%, W 25%"}, {"frequency_cm-1": 200, "symmetry": "B2 (∥ b)", "relative_intensity": 4, "raman_active": true, "kinetic_energy": "Ca 67%, W 30%"}, {"frequency_cm-1": 212, "symmetry": "A1 (∥ c)", "relative_intensity": 4, "raman_active": true, "kinetic_energy": "Ca 59%, O 20%"}, {"frequency_cm-1": 238, "symmetry": "B1 (∥ a)", "relative_intensity": 71, "raman_active": true, "kinetic_energy": "O 59%, Ca 29%"}, {"frequency_cm-1": 254, "symmetry": "A2", "relative_intensity": null, "raman_active": true, "kinetic_energy": "O 46%, N 26%, Ca 24%"}, {"frequency_cm-1": 264, "symmetry": "A1 (∥ c)", "relative_intensity": 0, "raman_active": true, "kinetic_energy": "Ca 53%, O 36%"}, {"frequency_cm-1": 270, "symmetry": "B2 (∥ b)", "relative_intensity": 0, "raman_active": true, "kinetic_energy": "Ca 75%, W 18%"}, {"frequency_cm-1": 280, "symmetry": "B2 (∥ b)", "relative_intensity": 0, "raman_active": true, "kinetic_energy": "O 56%, N 24%"}, {"frequency_cm-1": 324, "symmetry": "A1 (∥ c)", "relative_intensity": 30, "raman_active": true, "kinetic_energy": "N 78%, W 16%"}, {"frequency_cm-1": 376, "symmetry": "A2", "relative_intensity": null, "raman_active": true, "kinetic_energy": "N 68%, O 31%"}, {"frequency_cm-1": 384, "symmetry": "B1 (∥ a)", "relative_intensity": 8, "raman_active": true, "kinetic_energy": "N 87%"}, {"frequency_cm-1": 386, "symmetry": "B2 (∥ b)", "relative_intensity": 25, "raman_active": true, "kinetic_energy": "N 58%, O 34%"}, {"frequency_cm-1": 426, "symmetry": "A1 (∥ c)", "relative_intensity": 9, "raman_active": true, "kinetic_energy": "N 93%"}, {"frequency_cm-1": 457, "symmetry": "B2 (∥ b)", "relative_intensity": 4, "raman_active": true, "kinetic_energy": "N 94%"}, {"frequency_cm-1": 488, "symmetry": "A1 (∥ c)", "relative_intensity": 8, "raman_active": true, "kinetic_energy": "N 76%, O 19%"}, {"frequency_cm-1": 534, "symmetry": "B2 (∥ b)", "relative_intensity": 2, "raman_active": true, "kinetic_energy": "N 92%"}, {"frequency_cm-1": 637, "symmetry": "B2 (∥ b)", "relative_intensity": 16, "raman_active": true, "kinetic_energy": "O 79%, N 19%", "motion": "stretches W–O"}, {"frequency_cm-1": 649, "symmetry": "A2", "relative_intensity": null, "raman_active": true, "kinetic_energy": "N 93%", "motion": "stretches W–N"}, {"frequency_cm-1": 681, "symmetry": "A1 (∥ c)", "relative_intensity": 2, "raman_active": true, "kinetic_energy": "O 73%, N 22%", "motion": "stretches W–O"}, {"frequency_cm-1": 683, "symmetry": "B1 (∥ a)", "relative_intensity": 100, "raman_active": true, "kinetic_energy": "N 89%", "motion": "stretches W–N"}, {"frequency_cm-1": 872, "symmetry": "A1 (∥ c)", "relative_intensity": 28, "raman_active": true, "kinetic_energy": "N 94%", "motion": "stretches W–N"}, {"frequency_cm-1": 1002, "symmetry": "B2 (∥ b)", "relative_intensity": 12, "raman_active": true, "kinetic_energy": "N 92%", "motion": "stretches W–N"}]}}, "ground_state": {"method": "r²SCAN", "program": "dft", "energy_above_hull_meV_per_atom": 0, "magnetic_order": "none"}, "notes_on_the_results": {"notes": ["No line or strength counts as a value, since the structure is unstable.", "The Born charges, as means over directions and each element's atoms, are 2.60 for Ca, 7.26 for W, −2.87 for O and −3.50 for N. A line's dipole needn't follow from the mean Born charges, since their principal values run from 2.14 to 3.12 for Ca, from 4.48 to 10.70 for W, from −4.39 to −1.41 for O and from −8.19 to −1.53 for N.", "An imaginary frequency means that in r²SCAN the crystal would distort along that vibration. Moving the atoms along the vibration at 53i cm⁻¹ would lower the space group to P2_1."]}, "run_times": {"this_property": ["r²SCAN DFPT Γ-point phonons, permittivity and Born charges with their ground state (10 atoms, 128 k-points, further k-points of its own for the field's response): 45 s on 16 vCPUs (Intel Xeon)."]}}